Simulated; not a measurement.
{"formula": "Ag2GeO3", "space_group": "P2_12_12_1", "property": "large polarons", "method": {"name": "r²SCAN, by Fröhlich's model and Feynman's solution of it, from the band masses, the Born charges and the vibrations at Γ", "program": "dft", "known_error": "In our tests on six simple semiconductors and halides, the electrons' coupling lay within 20% of the value that follows from measurements in five (listed by Devreese, arXiv:cond-mat/0004497) and was half of it in CuCl (whose measured phonon we took from memory), and holes, edges of d or f bands and compounds of Pb, Bi or Po weren't tested."}, "notes": ["Masses are in electron masses, at the polar phonons' energy from each band edge, and α is the Fröhlich coupling. The model leaves out short-range forces, which can trap a carrier whatever its α.", "Here k is in the reciprocal vectors of the cell that is given.", "The remaining notes are on the crystal's structure and ground state.", "r²SCAN puts Cu's and Ag's filled d levels too high, so such a compound's gap is typically 0.8 to 1.5 eV too narrow, and can close."], "caution": "Some of these results are doubtful; see the notes after them.", "values": {"electron_frohlich_coupling": 1.23, "electron_polaron_binding_meV": 49, "electron_polaron_mass_m_e": 0.68, "hole_frohlich_coupling": 1.94, "hole_polaron_binding_meV": 77, "hole_polaron_mass_m_e": 1.9, "mean_longitudinal_polar_phonon_meV": 39}, "structure": {"cell": {"a": 4.655, "b": 6.985, "c": 10.569}, "sites": [["Ag", "4a", 0.0174, 0.1039, 0.2729], ["Ag", "4a", 0.0905, 0.1292, 0.6245], ["Ge", "4a", 0.019, 0.6319, 0.5646], ["O", "4a", 0.1516, 0.9154, 0.959], ["O", "4a", 0.1945, 0.6436, 0.7107], ["O", "4a", 0.2279, 0.3282, 0.9404]], "relaxed_in": "r²SCAN", "starting_structure": "a calculated one from the Materials Project"}, "ground_state": {"method": "r²SCAN", "program": "dft", "energy_above_hull_meV_per_atom": 15, "magnetic_order": "none"}, "notes_on_the_results": {"notes": ["ε∞ is 5.36 and ε₀ is 9.59, and 1/ε∞ − 1/ε₀, as a mean over directions, is 0.0824. The longitudinal polar modes that screen most lie between 11 and 97 meV. One mean stands for them only roughly.", "Electrons, at Γ: the conductivity mass is 0.54, and α uses ⟨√m⟩² = 0.56. Summed over the polar modes, α is 1.23, and with a mean phonon of 39 meV the length √(ħ/2mω) is 13.2 Å. The polaron is bound by 48.6 meV, and its mass is 0.68.", "Holes, at a point near k = (0, 0.23, 0): the conductivity mass is 1.3, and α uses ⟨√m⟩² = 1.3. Summed over the polar modes, α is 1.94, and with a mean phonon of 39 meV the length √(ħ/2mω) is 8.5 Å. The polaron is bound by 77.4 meV, and its mass is 1.9.", "With so narrow a calculated gap, ε∞ and a light band's mass can be far off, and the polarons' values with them."]}, "run_times": {"this_property": ["r²SCAN DFPT Γ-point phonons, permittivity and Born charges with their ground state (24 atoms, 120 k-points, 440-point k-mesh for the density and further k-points of its own for the field's response): 43 min on 16 vCPUs (Intel Xeon).", "r²SCAN single point with band energies, 2 runs (24 atoms, 105 k-points): 33 s (bands at 56 k-points) and 34 s (bands at 99 k-points) on 16 vCPUs (AMD EPYC).", "r²SCAN single point with band energies (24 atoms, 105 k-points, bands at 1 k-point): 36 s on 4 vCPUs (AMD EPYC).", "Together these used 12 vCPU-hours."]}}